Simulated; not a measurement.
{"formula": "Tl2CeU3O12", "space_group": "R-3m", "property": "band gap", "method": {"name": "HSE06, without phonons or spin–orbit coupling, but for the values that name the coupling", "program": "dft", "known_error": "In our three tests on gaps that end in an empty f level, HSE06 without spin–orbit coupling lay 0 to 1.1 eV above the measured optical gap."}, "notes": ["The change that spin–orbit coupling makes to the gap is from HSE06 made self-consistent with it.", "Coordinates of k are in the reciprocal axes of the conventional cell."], "values": {"band_gap_eV": 3.52, "gap_type": "indirect, but nearly direct", "valence_top_at": "zone-boundary point k = (0.5, 0, 0.5)", "conduction_bottom_at": "Γ", "least_direct_gap_eV": 3.54, "least_direct_gap_at": "zone-boundary point k = (0.5, 0, 0.5)", "band_gap_with_spin_orbit_eV": 3.15, "gap_type_with_spin_orbit": "indirect", "least_direct_gap_with_spin_orbit_eV": 3.19}, "structure": {"cell": {"a": 8.041, "c": 19.401}, "sites": [["Tl", "6c", 0, 0, 0.3173], ["Ce", "3a", 0, 0, 0], ["U", "9d", 0.5, 0, 0.5], ["O", "18h", 0.1188, 0.8812, 0.1894], ["O", "18h", 0.1325, 0.8675, 0.9337]], "relaxed_in": "r²SCAN", "starting_structure": "a calculated one from the Alexandria database"}, "ground_state": {"method": "r²SCAN", "program": "dft", "energy_above_hull_meV_per_atom": 72, "band_gap_eV": 2.04, "band_gap_with_spin_orbit_eV": 1.71, "magnetic_order": "none"}, "run_times": {"this_property": ["HSE06 single point with band energies, 2 runs (18 atoms): 43 s (16 k-points, bands at 1 k-point) and 75 s (3×3×3 k-mesh, bands at 3 k-points) on 16 vCPUs (Intel Xeon).", "HSE06+SOC single point with band energies (18 atoms, 16 k-points, bands at 1 k-point): 2.2 min on 32 vCPUs (AMD EPYC).", "Together these used 1.7 vCPU-hours."]}}